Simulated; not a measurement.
{"material": "amorphous Al₆₈La₃₂ oxide", "family": "silicate glasses and oxynitrides", "design": {"base": "Al", "second": "La", "second_percent": 32, "third": null, "third_percent": 0, "fourth": null, "fourth_percent": 0, "nitrogen": 0}, "nominal_atomic_percent": {"Al": 27.2, "La": 12.8, "O": 60.0}, "method": "One cell of this glass, which learned potentials quenched from the melt and DFT then relaxed. One cell's values scatter about the glass's. Springs kept the hot anions from pairing. So fast a quench leaves more disorder than a real glass has, and the composition may really crystallise or unmix. VASP then calculated the cells in r²SCAN+rVV10 at one k-point, without spin. A cell counts as relaxed if no force is over 0.15 eV/Å. A learned potential proposes how the ions follow a strain or a field, and directions in which it slides are pinned. That can leave one cell's modulus a fifth too high. The moduli are Voigt's averages, an upper bound. Neighbours are counted within 1.32 times the cation's usual distance to its three nearest anions, and their means are over the cations. The mean bond length averages each kind of bond's median. The formation energy is from the elements' crystals and molecules, whose runs had their own cutoff and k-meshes, with no correction. The electrons' responses are plain r²SCAN's. The spectrum is of independent electrons on a finer mesh, with the empty bands raised by HSE06's shift. Tauc's line is fitted where α is 30,000 to 200,000 per cm, and no gap is given where it ends well below the cells' lowest transitions. The index is at 633 nm, from ε∞ in a finite field, with that spectrum's dispersion.", "check_against_measurements": {"summary": "Against measurements on dense films and bulk glasses of oxides and oxynitrides, this method's mean error, and its root-mean-square error in a change, were: density 1% low and 5% (45 cases); Young's modulus 18% low and 21% (29 cases); index 1% high and 3% (34 cases); dielectric constant κ 3% low and 37% (76 cases); Tauc gap 13% low and 23% (31 cases, and 1 with no value). Over amorphous materials of all sorts, they were 1% high and 2% for 50 bond lengths, and 1% high and 13% for 53 coordination numbers. No formation energy or thermal conductivity was compared.", "properties": {"density": {"bar": "met", "least_change_taken_as_resolved": "12%"}, "Young's modulus": {"bar": "missed, with an error in a change of 21% (23% among films), against a bar of 11% and 64% for predicting no change", "least_change_taken_as_resolved": "26%"}, "refractive index": {"bar": "missed, with an error in a change of 4.1% among films, against a bar of 3.5% and 19% for predicting no change", "least_change_taken_as_resolved": "7%"}, "dielectric constant κ": {"bar": "missed, with an error in a change of 37% (45% among films), against a bar of 15% and 90% for predicting no change", "least_change_taken_as_resolved": "45%"}, "Tauc gap": {"bar": "missed, with an error in a change of 23%, against a bar of 9% and 39% for predicting no change", "least_change_taken_as_resolved": "26%"}, "mean bond length": {"bar": "missed, with an error in a change of 2.7% among films, against a bar of 2% and 22% for predicting no change", "least_change_taken_as_resolved": "4%"}, "mean coordination number": {"bar": "missed, with an error in a change of 13% (15% among films), against a bar of 10% and 69% for predicting no change", "least_change_taken_as_resolved": "17%"}}}, "atoms_in_the_cell": {"Al": 27, "La": 13, "O": 60}, "density_g_per_cm3": 4.166, "youngs_modulus_gpa": 75.553, "mean_coordination": 4.85, "mean_bond_length_angstrom": 2.07, "formation_energy_ev_per_atom": -3.395, "bulk_modulus_gpa": 80.818, "shear_modulus_gpa": 28.104, "failures": [], "structure_from_the_learned_potential": {"cubic_cell_side_angstrom": 11.152, "positions_angstrom": {"Al": [[1.071, 4.445, 6.778], [2.243, 5.005, 9.573], [10.448, 10.822, 6.036], [6.403, 0.408, 6.871], [5.58, 10.515, 3.773], [4.615, 6.405, 10.669], [4.665, 3.637, 4.22], [10.945, 9.173, 3.396], [5.379, 2.997, 6.983], [0.242, 4.753, 0.338], [4.802, 9.14, 0.089], [7.083, 2.538, 10.757], [0.129, 7.988, 0.75], [2.413, 6.496, 1.113], [9.74, 6.372, 2.709], [0.786, 0.57, 2.407], [2.897, 9.335, 2.618], [6.903, 8.809, 5.301], [7.046, 10.722, 9.705], [0.29, 1.625, 7.126], [6.725, 2.06, 2.467], [9.634, 2.19, 1.35], [2.66, 11.113, 0.038], [5.621, 4.58, 9.074], [6.171, 5.731, 5.87], [8.628, 9.171, 7.638], [4.806, 1.235, 9.138]], "La": [[8.623, 6.776, 10.536], [10.526, 10.976, 10.157], [9.402, 3.413, 8.806], [10.016, 6.561, 5.845], [8.052, 9.659, 1.826], [3.318, 3.044, 0.797], [8.554, 3.159, 4.921], [5.714, 6.877, 2.78], [2.696, 1.02, 5.164], [0.897, 3.899, 3.479], [2.688, 7.175, 5.506], [1.486, 8.202, 8.754], [5.461, 8.229, 8.258]], "O": [[8.102, 7.861, 8.626], [1.465, 3.766, 10.486], [3.617, 9.972, 1.056], [3.688, 1.126, 10.422], [10.647, 8.278, 10.296], [10.097, 5.031, 10.17], [1.346, 5.308, 5.273], [5.672, 4.802, 7.282], [1.744, 8.057, 1.515], [10.076, 10.205, 4.464], [6.246, 10.502, 5.473], [8.304, 10.2, 10.726], [6.888, 2.09, 6.655], [0.994, 0.108, 6.467], [3.972, 7.949, 10.225], [10.922, 1.678, 8.787], [1.941, 5.391, 7.942], [6.067, 6.286, 9.716], [10.707, 7.478, 3.77], [10.085, 10.073, 7.658], [6.264, 3.048, 3.817], [4.872, 2.931, 8.659], [8.777, 2.121, 10.958], [10.443, 4.434, 6.952], [9.91, 1.419, 6.188], [2.007, 1.047, 1.246], [3.387, 3.193, 3.14], [0.701, 7.759, 6.62], [8.466, 2.257, 2.646], [4.261, 2.783, 5.698], [7.802, 5.274, 5.599], [9.854, 4.978, 3.796], [8.436, 8.576, 6.001], [4.797, 0.502, 7.552], [3.431, 8.111, 7.424], [10.644, 6.345, 1.163], [6.026, 2.679, 0.976], [3.996, 4.907, 9.946], [10.308, 9.093, 1.734], [6.526, 1.221, 9.73], [1.464, 2.765, 6.548], [1.75, 6.404, 10.572], [10.738, 3.505, 1.421], [1.571, 10.254, 10.155], [0.915, 1.616, 3.78], [3.615, 7.902, 3.385], [6.513, 8.96, 3.6], [5.913, 7.493, 5.917], [7.157, 3.951, 9.73], [1.727, 4.99, 1.627], [5.478, 10.027, 9.906], [4.957, 5.348, 4.612], [3.863, 10.553, 3.75], [1.312, 10.099, 3.1], [6.458, 0.325, 2.635], [4.162, 6.127, 1.166], [6.101, 8.384, 0.94], [7.323, 10.423, 7.941], [8.181, 6.984, 2.136], [10.465, 0.637, 1.437]]}}, "structure_relaxed_by_dft": {"cubic_cell_side_angstrom": 11.168, "positions_angstrom": {"Al": [[1.088, 4.451, 6.79], [2.27, 5.006, 9.58], [10.441, 10.851, 6.038], [6.407, 0.406, 6.878], [5.587, 10.528, 3.782], [4.637, 6.408, 10.684], [4.663, 3.643, 4.224], [10.946, 9.189, 3.396], [5.38, 2.994, 6.99], [0.259, 4.763, 0.335], [4.807, 9.146, 0.094], [7.095, 2.541, 10.765], [0.13, 8.0, 0.754], [2.428, 6.512, 1.117], [9.744, 6.368, 2.7], [0.783, 0.571, 2.415], [2.892, 9.344, 2.627], [6.905, 8.82, 5.316], [7.045, 10.737, 9.721], [0.28, 1.629, 7.132], [6.732, 2.068, 2.468], [9.651, 2.196, 1.35], [2.672, 11.127, 0.046], [5.639, 4.586, 9.079], [6.177, 5.744, 5.88], [8.638, 9.186, 7.654], [4.808, 1.245, 9.15]], "La": [[8.641, 6.789, 10.563], [10.545, 10.98, 10.185], [9.427, 3.422, 8.833], [10.044, 6.567, 5.842], [8.053, 9.669, 1.829], [3.319, 3.036, 0.796], [8.554, 3.183, 4.913], [5.729, 6.88, 2.782], [2.701, 1.015, 5.193], [0.916, 3.909, 3.473], [2.734, 7.141, 5.541], [1.499, 8.216, 8.777], [5.472, 8.245, 8.28]], "O": [[8.129, 7.879, 8.657], [1.482, 3.772, 10.497], [3.618, 9.975, 1.062], [3.694, 1.127, 10.438], [10.674, 8.298, 10.311], [10.133, 5.045, 10.19], [1.345, 5.31, 5.274], [5.681, 4.805, 7.284], [1.745, 8.072, 1.51], [10.076, 10.217, 4.466], [6.258, 10.516, 5.479], [8.302, 10.214, 10.752], [6.892, 2.094, 6.659], [0.976, 0.116, 6.462], [3.987, 7.951, 10.24], [10.913, 1.673, 8.794], [1.984, 5.394, 7.942], [6.088, 6.294, 9.726], [10.686, 7.494, 3.762], [10.081, 10.113, 7.671], [6.263, 3.054, 3.822], [4.881, 2.939, 8.67], [8.791, 2.125, 10.976], [10.475, 4.461, 6.984], [9.915, 1.442, 6.189], [2.006, 1.037, 1.251], [3.39, 3.206, 3.131], [0.718, 7.752, 6.648], [8.474, 2.285, 2.642], [4.259, 2.787, 5.701], [7.812, 5.305, 5.584], [9.87, 4.976, 3.795], [8.437, 8.575, 6.023], [4.801, 0.515, 7.559], [3.446, 8.162, 7.433], [10.667, 6.353, 1.164], [6.034, 2.69, 0.972], [4.021, 4.91, 9.961], [10.312, 9.101, 1.73], [6.529, 1.222, 9.744], [1.468, 2.767, 6.568], [1.773, 6.404, 10.584], [10.769, 3.506, 1.416], [1.57, 10.27, 10.185], [0.92, 1.626, 3.784], [3.599, 7.903, 3.4], [6.516, 8.967, 3.612], [5.91, 7.504, 5.935], [7.174, 3.955, 9.738], [1.738, 5.003, 1.621], [5.48, 10.037, 9.929], [4.958, 5.357, 4.622], [3.863, 10.565, 3.754], [1.301, 10.111, 3.094], [6.471, 0.329, 2.647], [4.179, 6.136, 1.166], [6.108, 8.394, 0.949], [7.316, 10.424, 7.958], [8.181, 6.971, 2.112], [10.472, 0.636, 1.448]]}}, "run_times": ["melt and quench on the learned potential PET-MAD-S 1.6 (with VASP's single points, to correct its pressure), 6 runs (100 atoms): 5,394 to 8,168 s each on 4 vCPUs (AMD EPYC).", "r²SCAN+rVV10 relaxation in VASP, 6 runs (100 atoms): 460 to 786 s each on 16 vCPUs (AMD EPYC).", "r²SCAN response to a field in VASP, 4 runs (100 atoms): 2,182 to 2,895 s each on 16 vCPUs (AMD EPYC).", "r²SCAN+rVV10 force constants in VASP, 4 runs (100 atoms): 723 to 911 s each on 16 vCPUs (AMD EPYC).", "r²SCAN+rVV10 elastic constants in VASP, 5 runs (100 atoms): 941 to 4,863 s each on 16 vCPUs (AMD EPYC, Intel Xeon).", "HSE06 levels in VASP, 4 runs (100 atoms): 253 to 362 s each on 16 vCPUs (AMD EPYC).", "r²SCAN optical spectrum in VASP, 4 runs (100 atoms): 766 to 874 s each on 16 vCPUs (AMD EPYC, Intel Xeon).", "r²SCAN+rVV10 elastic constants in VASP, with no result: 1,528 s on 16 vCPUs (AMD EPYC)."]}